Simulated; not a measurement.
{"formula": "CoIr", "space_group": "P2/m", "property": "relaxed structure and formation energy", "method": {"name": "r²SCAN", "program": "dft", "known_error": "On magnetic metals in our tests, it missed measured formation enthalpies by 0.08 eV per atom and volumes by 2% on average. Its competing phases and elements may have used any of our builds. Put on one zero, their energies agreed within 0.13 meV per atom in nine of ten, but about one magnetic run in fifty ended in another state."}, "notes": ["A learned potential took the relaxation's first steps, and DFT finished it. No distortion of lower symmetry was looked for, except any that an order of spins or orbitals brings, so the crystal may be unstable against one.", "The values with spin–orbit coupling rest on a further run, with no atom moved and the spins started along c. All the others leave it out.", "The hull is built from a list of measured and predicted phases of these elements, in the same method. Most of those were relaxed by a learned potential and then loosely by DFT, which in a few left the potential's cell as it was.", "In our tests the cohesive energies of 22 transition metals missed by 0.4 eV per atom on average, and a compound carries its elements' errors in proportion.", "The states at the Fermi level are averaged over about 0.1 eV.", "A label such as Co1 counts that element's sites, in the structure's order.", "The formation energy is relative to ferromagnetic fcc Co (lower in r²SCAN than its usual form) and fcc Ir.", "r²SCAN puts the magnetic metals Cr, Fe and Co too low in energy beside many of their compounds, so one that has been made can seem unstable, most of all where that element is among its competing phases. In our tests, the formation energies of CoSb, Co₂P, Zr₂Co, HfCo₂, FeGe, FeSi and Cr₃Si lay about 0.1 to 0.2 eV per atom above measured ones, but those of Pt's alloys with Cr or Fe (CrPt₃, FePt, FePt₃ and Fe₃Pt) lay about as far below.", "r²SCAN can give a metal moments that are too large, or that the real one lacks, and can choose the wrong order."], "values": {"formation_energy_eV_per_atom": 0.052, "energy_above_hull_meV_per_atom": 52, "cohesive_energy_eV_per_atom": 5.87, "band_gap_eV": 0.0, "states_at_fermi_level_per_eV_per_atom": 1.02, "unenhanced_sommerfeld_coefficient_mJ_per_K2_per_mol_of_atoms": 2.4, "density_g_per_cm3": 16.51, "volume_Å3_per_atom": 12.63, "magnetic_order": "antiferromagnetic", "kind_of_order_is_decided_in_this_method": true, "net_moment_μB_per_formula_unit": 0.0, "formation_energy_with_spin_orbit_eV_per_atom": 0.045, "band_gap_with_spin_orbit_eV": 0.0, "states_at_fermi_level_with_spin_orbit_per_eV_per_atom": 1.04, "dimensions_of_bonding": 3, "is_polar": false, "nearest_neighbours_Å": {"Co–Co": 2.52, "Co–Ir": 2.54}, "neighbours": {"Co1": "8 Ir (2 at 2.54, 4 at 2.59 and 2 at 2.67 Å) and 4 Co (1 at 2.57, 1 at 2.58 and 2 at 2.69 Å) [anticuboctahedron]", "Co2": "4 Co (1 at 2.52, 1 at 2.57 and 2 at 2.69 Å) and 8 Ir (2 at 2.54, 4 at 2.58 and 2 at 2.67 Å) [anticuboctahedron]", "Co3": "4 Co (1 at 2.58, 2 at 2.69 and 1 at 2.71 Å) and 8 Ir at 2.58 to 2.61 Å [cuboctahedron]", "Ir1": "8 Co (4 at 2.59, 2 at 2.60 and 2 at 2.61 Å) and 4 Ir (1 at 2.66 and 3 at 2.69 Å) [cuboctahedron]", "Ir2": "8 Co at 2.54 to 2.67 Å and 4 Ir (1 at 2.62, 1 at 2.64 and 2 at 2.69 Å) [anticuboctahedron]", "Ir3": "8 Co (2 at 2.54, 4 at 2.58 and 2 at 2.67 Å) and 4 Ir (1 at 2.62, 1 at 2.66 and 2 at 2.69 Å) [anticuboctahedron]"}, "lowest_mixture_of_other_formulas": [{"formula": "Co", "share_of_atoms": 0.5}, {"formula": "Ir", "share_of_atoms": 0.5}], "energy_above_that_mixture_meV_per_atom": 52}, "structure": {"cell": {"a": 4.461, "b": 2.693, "c": 12.678, "beta": 95.58}, "sites": [["Co", "2m", 0.0952, 0, 0.25], ["Co", "2m", 0.1847, 0, 0.5819], ["Co", "2m", 0.2906, 0, 0.915], ["Ir", "2n", 0.2078, 0.5, 0.0842], ["Ir", "2n", 0.298, 0.5, 0.4167], ["Ir", "2n", 0.3875, 0.5, 0.7477]], "relaxed_in": "r²SCAN", "before_relaxation": {"source": "a calculated one from the Alexandria database", "space_group": "P2/m", "cell": {"a": 4.485, "b": 2.674, "c": 12.777, "beta": 95.92}, "sites": [["Co", "2m", 0.0913, 0, 0.2504], ["Co", "2m", 0.1889, 0, 0.5824], ["Co", "2m", 0.3007, 0, 0.9159], ["Ir", "2n", 0.2006, 0.5, 0.0835], ["Ir", "2n", 0.2998, 0.5, 0.4165], ["Ir", "2n", 0.3956, 0.5, 0.7493]]}}, "notes_on_the_results": {"notes": ["Another structure of this formula, one from the Materials Project in space group P-6m2, lies 41 meV per atom below the crystal. That structure has a formation energy of 0.011 eV per atom and 12.9 Å³ per atom, and is listed with 2 atoms in its primitive cell. On its own mesh of k-points, that structure's gap is zero in r²SCAN."]}, "run_times": {"relaxation_and_ground_state": ["The learned potential PET-OMat, first guess at the structure, which DFT may not use (12 atoms): 12 s on 4 vCPUs (AMD EPYC).", "r²SCAN single point, 2 runs (12 atoms): 18 s (280 k-points, light settings) and 21 s (70 k-points, spin-polarised) on 4 vCPUs (Intel Xeon).", "r²SCAN single point, 44 runs (spin-polarised): from 18 s to 96 s (both of those: 24 atoms, 140 k-points, light settings) on 16 vCPUs (Intel Xeon), summing to 33 min.", "r²SCAN relaxation, 5 runs (spin-polarised): from 62 s (12 atoms, 252 k-points, 7 steps) to 2.5 min (24 atoms, 144 k-points, 12 steps) on 16 vCPUs (Intel Xeon), summing to 8.7 min.", "r²SCAN single point with band energies (24 atoms, 270 k-points, bands at 211 k-points, spin-polarised): 2.3 min on 16 vCPUs (Intel Xeon).", "r²SCAN single point with density of states (24 atoms, 72 k-points, 576-point k-mesh for the density of states, spin-polarised): 87 s on 16 vCPUs (Intel Xeon).", "r²SCAN+SOC single point with density of states (24 atoms, 72 k-points, 576-point k-mesh for the density of states): 4.6 min on 16 vCPUs (Intel Xeon).", "Together these used 13 vCPU-hours."]}}